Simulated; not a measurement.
{"formula": "BaLaAuSeS2", "space_group": "Cmcm", "property": "point defect", "of": {"defect": "Y on Ba's site"}, "method": {"name": "r²SCAN+rVV10 supercell at one k-point, searched from several starting structures in PBEsol, corrected for its size, and set against HSE06's band edges", "program": "VASP 6.6.1, with our DFT code for the band edges and the permittivity, and pydefect 0.10.1 for the correction"}, "notes": ["Charges from +1 to −1 were calculated, in a supercell of 60 atoms whose images lie 10.9 Å apart. There, at one mean-value k-point, away from Γ, VASP relaxed twelve defect structures with PBEsol, and then, with r²SCAN+rVV10, the best at each charge that the defect held. A relaxation stops, often at its first step in the second functional, once it is predicted to gain under 4 meV more in the first or 8 meV in the second, and that gain is counted. One that runs out of steps may have up to 50 meV left. The size correction (after Kumagai and Oba) uses a static permittivity of 12.2 to 19.1 by axis.", "This Y has its usual valence at a charge of +1, so at −1 the last electrons may be trapped on the host's atoms beside it. Only the nearest neighbours are listed, so longer bonds may be left out. Where Y has a partly filled d shell, its levels are less sure, since r²SCAN misplaces such a shell. HSE06 often makes so wide a gap too narrow, by a few tenths of an eV or, in the widest, by over 2 eV, so levels may lie further from one edge or both than is given, and one just inside the true gap may be missed. The edges' error also passes into the formation energies of charged states, and of those with a shallow or localised carrier.", "The remaining notes are on the crystal's structure and ground state.", "The gap in r²SCAN+rVV10 is typically 20 to 30% too narrow, by our tests."], "caution": "Some of these results are doubtful; see the notes after them.", "values": {"host_band_gap_eV": 2.43, "stable_charges": [1, -1], "further_charges_may_be_stable": true, "transition_levels": [{"charges": "+1/-1", "above_valence_band_eV": 1.76, "below_conduction_band_eV": 0.68}], "formation_energy_with_fermi_level_at_valence_band_top_eV": {"+1": 0.41, "-1": 3.92}, "formation_energy_with_fermi_level_in_mid_gap_eV": 1.63, "growth_for_these_energies": {"favours_the_defect": "most", "chemical_potentials_from_elements_at_0_K_eV": {"Y": -5.73, "Ba": -4.57}, "in_equilibrium_with": ["the phases into which the crystal would decompose, in its place", "solid BaSe from the Materials Project", "solid LaS₂ from the Materials Project", "solid BaLa₂S₄ from the Materials Project", "solid BaY₂S₄ from the Materials Project", "solid LaSeS from the Materials Project"]}}, "structure": {"cell": {"a": 4.231, "b": 13.939, "c": 10.941}, "sites": [["Ba", "4c", 0, 0.2414, 0.25], ["La", "4a", 0, 0, 0], ["Au", "4c", 0, 0.5334, 0.25], ["Se", "4c", 0, 0.9139, 0.25], ["S", "8f", 0, 0.3636, 0.5637]], "relaxed_in": "r²SCAN+rVV10", "starting_structure": "a calculated one from the Open Quantum Materials Database"}, "ground_state": {"method": "r²SCAN+rVV10", "program": "our DFT code", "energy_above_hull_meV_per_atom": 44, "magnetic_order": "none"}, "notes_on_the_results": {"notes": ["Aligned by the mean electrostatic potential, HSE06's valence-band top lies 0.32 eV below r²SCAN+rVV10's, and its conduction-band bottom 0.15 eV above r²SCAN+rVV10's, whose gap is 1.95 eV with the supercell's settings. These values leave out spin–orbit coupling, which narrows the ground state's gap by 0.02 eV. Unless it is said below, a deep level stays put while those edges move, so its depth changes by that edge's shift.", "The level (+1/−1) is where those two charges cross, but the charge 0 may be stable between them, since the search for a trapped electron found only one that has at most a quarter of its orbital on any one atom, and whose depth this method can't give. Such a carrier can still be a small polaron that one atom shares with its neighbours. By r²SCAN or r²SCAN+rVV10, with the self-interaction taken out, most that we examined had over two thirds of their orbital on seven atoms. The charge of −1 may not be stable at all, since the state at a charge of 0 may lie lower.", "At a charge of +1, it has 3 S at 2.67 to 2.81 Å, 2 Se at 2.90 Å and 2 Au at 3.19 Å, where Ba had 2 Se at 3.20 Å, 6 S at 3.28 to 3.83 Å and 2 Au at 3.59 Å (of which 3 S are now 4.45 to 4.84 Å away), and lies 1.2 Å off the site, and 2 Au atoms have moved 0.9 Å towards the defect's site. At a charge of −1, it has 3 S at 2.68 to 2.86 Å, 2 Au at 2.92 Å and 2 Se at 2.93 Å, where Ba had 2 Se at 3.20 Å, 6 S at 3.28 to 3.83 Å and 2 Au at 3.59 Å (of which 3 S are now 4.69 to 4.86 Å away), and lies 1.3 Å off the site, and 2 Au atoms have moved 1.3 to 1.4 Å towards the defect's site.", "These energies put the crystal 44 meV per atom above its competing phases of other formulas, so it is taken as level with them, which narrows the chemical potentials' range or fixes them.", "Much of the conduction-band bottom lies on La, whose 4f levels r²SCAN+rVV10 misplaces, so the defect's levels are less sure than usual.", "These further numbers aren't settled. A state at a charge of 0 isn't counted, since a carrier might trap itself more deeply. If it is counted, then by r²SCAN+rVV10's own states, at +1, 0 and −1, the metastable (+1/0) lies 0.52 eV below the conduction-band bottom. At a charge of 0 the search for a trapped electron found one that is bound by 0.70 eV, but only 16% of it lies on its leading atom. The distortion that traps the electron costs 0.68 eV, so that its light would peak at 1.05 eV."], "on_the_method": {"known_error": "Twenty donors' levels were 0.15 eV from measured ones on average, but the seven deeper than 0.1 eV were 0.4 off and the worst 1.4; formation energies were 0.5 eV off for Schottky and Frenkel pairs, nearly all in halides, and a like calculation of neutral oxygen vacancies was 0.8 eV off."}}, "run_times": {"this_property": ["Our DFT code, r²SCAN single point, 2 runs (12 atoms): 14 s (48 k-points) and 22 s (144 k-points) on 4 vCPUs (AMD EPYC).", "Our DFT code, r²SCAN single point with band energies (12 atoms, 48 k-points, bands at 52 k-points): 9 s on 16 vCPUs (AMD EPYC).", "Our DFT code, r²SCAN single point with band energies, 2 runs (12 atoms, 48 k-points, bands at 8 k-points): 10 to 19 s each on 4 vCPUs (AMD EPYC).", "Our DFT code, HSE06 single point with band energies (12 atoms, 48 k-points, bands at 2 k-points): 3.4 min on 16 vCPUs (AMD EPYC).", "Our DFT code, r²SCAN single point with band energies (12 atoms, 81 k-points, bands at 4 k-points): 12 s on 4 vCPUs (AMD EPYC).", "Our DFT code, r²SCAN DFPT Γ-point phonons, permittivity and Born charges with their ground state (12 atoms, 81 k-points, further k-points of its own for the field's response): 57 s on 16 vCPUs (AMD EPYC).", "pydefect, finite-size charge corrections, 18 runs: 2 to 4 s each on 4 vCPUs, summing to 54 s.", "Its runs, timed or not, include those on the perfect crystal, and any on an element, but not those behind its hull of competing phases."]}}